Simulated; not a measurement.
{"formula": "TiS2", "space_group": "R-3m", "property": "vacancy", "of": {"defect": "Ti vacancy", "charge": 0}, "method": {"name": "r²SCAN+rVV10 supercell, relaxed in a fixed cell", "program": "dft", "known_error": "In 25 pure metals the vacancy's energy was 0.3 eV from the measured one on average and up to 1.1 eV off, and five vacancies other than O's in compounds with a gap were 0.2 to 1.1 eV too low; no alloy or metallic compound was checked, and of magnetic compounds only two oxides, whose O vacancies were 0.3 and 0.9 eV too high."}, "notes": ["It is in a supercell of 75 atoms that repeats every 11.7 Å.", "In the compound the chemical potential of Ti is at most its element's, and wherever it is lower, the vacancy costs less by as much.", "Only the neutral defect was calculated, though in a crystal with a gap a charged one may cost less."], "caution": "Some of these results are doubtful; see the notes after them.", "structure": {"cell": {"a": 3.41, "c": 18.91}, "sites": [["Ti", "3a", 0, 0, 0], ["S", "6c", 0, 0, 0.4076]], "relaxed_in": "r²SCAN+rVV10", "starting_structure": "a calculated one from the Materials Project"}, "values": {"formation_energy_with_its_atom_put_in_its_element_eV": 6.4, "element_as": "ω-Ti (space group P6/mmm, lower in r²SCAN+rVV10 than its usual form)", "change_of_net_moment_muB": 0.0}, "ground_state": {"method": "r²SCAN+rVV10", "program": "dft", "energy_above_hull_meV_per_atom": 27, "magnetic_order": "none"}, "notes_on_the_results": {"notes": ["With no atom moved, it would take 8.18 eV in a run without spin, and perhaps far less with spin. In the unrelaxed cell, electrons or holes crowd the bands, for which our own rough estimate has taken 0.64 eV off. Without such corrections, relaxing gains 2.41 eV.", "Relaxing moves the nearest atoms: 6 S by between 1.53 Å inwards and 0.13 Å outwards. The distances that shorten by 0.4 Å or more, to under 3.6 Å, are 2 S–S from 3.43 to 2.09 Å, 2 S–Ti from 4.18 to 3.54 Å and 1 S–S from 4.84 to 3.23 Å.", "The crystal's gap in r²SCAN+rVV10 is 0.16 eV, and the vacancy leaves no level deep in it, and no free electrons or holes.", "A learned potential (PET-OMat) gave DFT its first guess. It also pushed the atoms around this vacancy to look for other minima, and the lowest that it reached in that way led DFT to the form that counts. Such a search can miss a still lower one. Four further starting structures for DFT had a new bond or two between the vacancy's anions. Those gave no clearly lower form. Also relaxed: the same site from a starting structure with bonded anions, 0.35 eV higher (its largest move is S's 0.71 Å and its shortest new contact is S–S at 2.09 Å); the same site from the undistorted crystal, 0.83 eV higher (its largest move is Ti's 0.10 Å); the same site from a starting structure with bonded anions, 1.11 eV higher (its largest move is S's 0.73 Å and its shortest new contact is S–S at 1.98 Å); the same site from a starting structure with bonded anions, 1.33 eV higher; the same site from a starting structure with bonded anions, 1.87 eV higher.", "The remaining notes are on the crystal's structure and ground state.", "The crystal's relaxation moved far from the starting structure.", "The crystal lies 27 meV per atom above another structure of this formula, one from the Materials Project in space group P-3m1.", "In r²SCAN+rVV10, a gap as narrow as this crystal's is often half the real one, or less."]}, "run_times": {"this_property": ["The learned potential PET-OMat, relaxations of a supercell with a vacancy (74 atoms, 1 defect position): 49 s on 16 vCPUs (AMD EPYC).", "r²SCAN+rVV10 relaxation in a fixed cell, 8 runs (2×2×2 k-mesh): from 37 s (74 atoms, 6 steps) to 2.0 min (74 atoms, spin-polarised, 6 steps) on 16 vCPUs (AMD EPYC), summing to 9.6 min.", "r²SCAN+rVV10 single point, 15 runs: from 19 s (74 atoms, 2×2×2 k-mesh) to 1.9 min (75 atoms, 32 k-points) on 16 vCPUs (AMD EPYC), summing to 14 min.", "r²SCAN+rVV10 single point, 2 runs (3 atoms): 4 s (200 k-points) and 5 s (800 k-points) on 4 vCPUs (AMD EPYC).", "Together these used 6.4 vCPU-hours.", "Its runs, timed or not, include those on the perfect crystal, but not any shared ones behind its element's energy."]}}